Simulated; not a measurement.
{"series": "Ions by the loss of F from TaH2Fₙ, in the gas", "what_changes": "the number of F ligands, n", "about": "These values are gathered from the members' own records, and the series may have further members that aren't given here. A pair of members is compared in the methods that have both. The methods disagree on it if two put it in opposite orders, each by more than any stated margin, and it's otherwise too close to tell if one is within that margin. Signs are counted likewise. A percentage is null where the mean size is within the margin. Agreement between methods doesn't show that they're right.", "quantities": [{"quantity": "the threshold at 0 K of dissociative attachment, with the electron on what is lost, in eV", "methods_and_checks": ["A threshold is the least energy that an electron has to bring for the parts at rest, with no barrier or resonance calculated, and a negative one means that the step gives out energy. Single points in PySCF, in a triple-zeta basis with diffuse functions (quadruple zeta for CCSD(T)), on ωB97X-D3(BJ) structures, with a shared spin–orbit shift and, unless the value is vertical, zero-point energy. A member may never have been made. Each ion has the lowest form that any start reached. Other isomers weren't searched for, and may lie lower. Thresholds of attachment aren't checked against measurements."], "members": [{"member": "e⁻ + TaH2F → TaH2 + F⁻", "note": "The doublet of TaH2 lies too close to its quartet to be sure of its spin.", "ωB97M-V": 3.56, "PBE0-D3(BJ)": 3.51, "r²SCAN-D4": 3.6, "B2GP-PLYP-D3(BJ)": 3.57, "CCSD(T)": 3.56}, {"member": "e⁻ + TaH2F2 → TaH2F + F⁻", "ωB97M-V": 3.34, "PBE0-D3(BJ)": 3.3, "r²SCAN-D4": 3.42, "B2GP-PLYP-D3(BJ)": 3.33, "CCSD(T)": 3.33}, {"member": "e⁻ + TaH2F3 → TaH2F2 + F⁻", "ωB97M-V": 2.38, "PBE0-D3(BJ)": 2.46, "r²SCAN-D4": 2.65, "B2GP-PLYP-D3(BJ)": 2.45, "CCSD(T)": 2.42}], "agreement": {"margin": 0.05, "all methods": {"on_each_member's_sign": {"agree": 3, "disagree": 0}, "on_each_pair's_order": {"agree": 3, "disagree": 0}}, "PBE0-D3(BJ) against ωB97M-V": {"on_each_member's_sign": {"agree": 3, "disagree": 0}, "on_each_pair's_order": {"agree": 3, "disagree": 0}, "mean_difference": -0.00333, "mean_absolute_difference_as_percent_of_the_mean_size": 1.8, "mean_absolute_difference_in_changes_between_members_as_percent_of_their_mean_size": 11.0}, "r²SCAN-D4 against ωB97M-V": {"on_each_member's_sign": {"agree": 3, "disagree": 0}, "on_each_pair's_order": {"agree": 3, "disagree": 0}, "mean_difference": 0.13, "mean_absolute_difference_as_percent_of_the_mean_size": 4.2, "mean_absolute_difference_in_changes_between_members_as_percent_of_their_mean_size": 19.5}, "B2GP-PLYP-D3(BJ) against ωB97M-V": {"on_each_member's_sign": {"agree": 3, "disagree": 0}, "on_each_pair's_order": {"agree": 3, "disagree": 0}, "mean_difference": 0.0233, "mean_absolute_difference_as_percent_of_the_mean_size": 1.0, "mean_absolute_difference_in_changes_between_members_as_percent_of_their_mean_size": 6.8}, "CCSD(T) against ωB97M-V": {"on_each_member's_sign": {"agree": 3, "disagree": 0}, "on_each_pair's_order": {"agree": 3, "disagree": 0}, "mean_difference": 0.01, "mean_absolute_difference_as_percent_of_the_mean_size": 0.5, "mean_absolute_difference_in_changes_between_members_as_percent_of_their_mean_size": 4.2}}}, {"quantity": "the threshold at 0 K of dissociative ionisation, in eV", "methods_and_checks": ["A threshold is the least energy that an electron has to bring for the parts at rest, with no barrier or resonance calculated, and a negative one means that the step gives out energy. Single points in PySCF, in a triple-zeta basis with diffuse functions (quadruple zeta for CCSD(T)), on ωB97X-D3(BJ) structures, with a shared spin–orbit shift and, unless the value is vertical, zero-point energy. A member may never have been made. Each ion has the lowest form that any start reached. Other isomers weren't searched for, and may lie lower. The check that follows covers only the members that are marked as within it. On 16 measured thresholds of dissociative ionisation (of halomethanes, three hydrides and three carbonyls), ωB97M-V is off by a mean of 0.25 eV (2.1%), which passes the limit of 3% that was set beforehand, as do its trends."], "members": [{"member": "e⁻ + TaH2F → TaH2⁺ + F + 2 e⁻", "ωB97M-V": 14.24, "PBE0-D3(BJ)": 14.19, "r²SCAN-D4": 14.36, "B2GP-PLYP-D3(BJ)": 14.22, "CCSD(T)": 14.26}, {"member": "e⁻ + TaH2F2 → TaH2F⁺ + F + 2 e⁻", "ωB97M-V": 14.56, "PBE0-D3(BJ)": 14.45, "r²SCAN-D4": 14.6, "B2GP-PLYP-D3(BJ)": 14.55, "CCSD(T)": 14.59}, {"member": "e⁻ + TaH2F3 → TaH2F2⁺ + F + 2 e⁻", "ωB97M-V": 13.8, "PBE0-D3(BJ)": 13.73, "r²SCAN-D4": 13.93, "B2GP-PLYP-D3(BJ)": 13.82, "CCSD(T)": 13.83}], "agreement": {"margin": 0.05, "all methods": {"on_each_member's_sign": {"agree": 3, "disagree": 0}, "on_each_pair's_order": {"agree": 3, "disagree": 0}}, "PBE0-D3(BJ) against ωB97M-V": {"on_each_member's_sign": {"agree": 3, "disagree": 0}, "on_each_pair's_order": {"agree": 3, "disagree": 0}, "mean_difference": -0.0767, "mean_absolute_difference_as_percent_of_the_mean_size": 0.5, "mean_absolute_difference_in_changes_between_members_as_percent_of_their_mean_size": 7.9}, "r²SCAN-D4 against ωB97M-V": {"on_each_member's_sign": {"agree": 3, "disagree": 0}, "on_each_pair's_order": {"agree": 3, "disagree": 0}, "mean_difference": 0.0967, "mean_absolute_difference_as_percent_of_the_mean_size": 0.7, "mean_absolute_difference_in_changes_between_members_as_percent_of_their_mean_size": 11.8}, "B2GP-PLYP-D3(BJ) against ωB97M-V": {"on_each_member's_sign": {"agree": 3, "disagree": 0}, "on_each_pair's_order": {"agree": 3, "disagree": 0}, "mean_difference": -0.00333, "mean_absolute_difference_as_percent_of_the_mean_size": 0.1, "mean_absolute_difference_in_changes_between_members_as_percent_of_their_mean_size": 5.3}, "CCSD(T) against ωB97M-V": {"on_each_member's_sign": {"agree": 3, "disagree": 0}, "on_each_pair's_order": {"agree": 3, "disagree": 0}, "mean_difference": 0.0267, "mean_absolute_difference_as_percent_of_the_mean_size": 0.2, "mean_absolute_difference_in_changes_between_members_as_percent_of_their_mean_size": 1.3}}}, {"quantity": "the threshold at 0 K of dissociative attachment, with the electron on what remains, in eV", "methods_and_checks": ["A threshold is the least energy that an electron has to bring for the parts at rest, with no barrier or resonance calculated, and a negative one means that the step gives out energy. Single points in PySCF, in a triple-zeta basis with diffuse functions (quadruple zeta for CCSD(T)), on ωB97X-D3(BJ) structures, with a shared spin–orbit shift and, unless the value is vertical, zero-point energy. A member may never have been made. Each ion has the lowest form that any start reached. Other isomers weren't searched for, and may lie lower. Thresholds of attachment aren't checked against measurements."], "members": [{"member": "e⁻ + TaH2F → TaH2⁻ + F", "note": "The methods disagree on the spin of TaH2⁻: the quintet is lower in PBE0-D3(BJ) and r²SCAN-D4, by up to 0.20 eV. The relaxed TaH2⁻ is taken as the triplet in every method. In the reference determinant of B2GP-PLYP-D3(BJ), TaH2⁻ is a mixture of spins (⟨S²⟩ is 2.36, against 2.00 for a pure triplet), which makes B2GP-PLYP-D3(BJ) less sure.", "ωB97M-V": 5.98, "PBE0-D3(BJ)": 5.93, "r²SCAN-D4": 6.11, "B2GP-PLYP-D3(BJ)": 6.1, "CCSD(T)": 5.85}, {"member": "e⁻ + TaH2F2 → TaH2F⁻ + F", "note": "The doublet of TaH2F⁻ lies too close to its quartet to be sure of its spin.", "ωB97M-V": 6.03, "PBE0-D3(BJ)": 5.81, "r²SCAN-D4": 5.97, "B2GP-PLYP-D3(BJ)": 6.12, "CCSD(T)": 6.0}, {"member": "e⁻ + TaH2F3 → TaH2F2⁻ + F", "note": "The triplet of TaH2F2⁻ lies too close to its singlet to be sure of its spin.", "ωB97M-V": 5.02, "PBE0-D3(BJ)": 5.08, "r²SCAN-D4": 5.34, "B2GP-PLYP-D3(BJ)": 5.11, "CCSD(T)": 4.97}], "agreement": {"margin": 0.05, "all methods": {"on_each_member's_sign": {"agree": 3, "disagree": 0}, "on_each_pair's_order": {"agree": 2, "disagree": 1}}, "PBE0-D3(BJ) against ωB97M-V": {"on_each_member's_sign": {"agree": 3, "disagree": 0}, "on_each_pair's_order": {"agree": 2, "disagree": 0, "too_close_to_tell": 1}, "mean_difference": -0.07, "mean_absolute_difference_as_percent_of_the_mean_size": 1.9, "mean_absolute_difference_in_changes_between_members_as_percent_of_their_mean_size": 27.7}, "r²SCAN-D4 against ωB97M-V": {"on_each_member's_sign": {"agree": 3, "disagree": 0}, "on_each_pair's_order": {"agree": 2, "disagree": 0, "too_close_to_tell": 1}, "mean_difference": 0.13, "mean_absolute_difference_as_percent_of_the_mean_size": 3.0, "mean_absolute_difference_in_changes_between_members_as_percent_of_their_mean_size": 37.6}, "B2GP-PLYP-D3(BJ) against ωB97M-V": {"on_each_member's_sign": {"agree": 3, "disagree": 0}, "on_each_pair's_order": {"agree": 2, "disagree": 0, "too_close_to_tell": 1}, "mean_difference": 0.1, "mean_absolute_difference_as_percent_of_the_mean_size": 1.8, "mean_absolute_difference_in_changes_between_members_as_percent_of_their_mean_size": 3.0}, "CCSD(T) against ωB97M-V": {"on_each_member's_sign": {"agree": 3, "disagree": 0}, "on_each_pair's_order": {"agree": 2, "disagree": 0, "too_close_to_tell": 1}, "mean_difference": -0.07, "mean_absolute_difference_as_percent_of_the_mean_size": 1.2, "mean_absolute_difference_in_changes_between_members_as_percent_of_their_mean_size": 9.9}}}]}